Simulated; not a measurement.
{"formula": "Sc3Ru3AsP2", "space_group": "P-62m", "property": "plasma frequency and Fermi velocity", "method": {"name": "r²SCAN", "program": "The DFT code and BoltzTraP2 26.3.1", "known_error": "In our tests on 28 metals, its plasma frequencies missed the measured ones by 13% in the median and were mostly too high, most of all in the magnets Fe and FeSn, at 1.7 and 2.6 times the measured."}, "notes": ["BoltzTraP2 interpolated the bands from 140 irreducible k-points. The sums over the Fermi surface are at 300 K, without spin–orbit coupling. The plasma frequency is Drude's, unscreened. All electrons are taken to have one mean free path λ, which isn't calculated. Correlations that make electrons heavier are left out."], "caution": "Some of these results are doubtful; see the notes after them.", "structure": {"cell": {"a": 6.546, "c": 3.726}, "sites": [["Sc", "3f", 0.4165, 0, 0], ["Ru", "3g", 0.7497, 0, 0.5], ["As", "1a", 0, 0, 0], ["P", "2d", "1/3", "2/3", 0.5]], "relaxed_in": "r²SCAN", "starting_structure": "a calculated one from the Open Quantum Materials Database"}, "values": {"plasma_frequency_eV": 4.03, "rms_fermi_velocity_1e5_m_per_s": 5.41, "resistivity_times_mean_free_path_1e-16_ohm_m2": 17.1, "lowest_plasma_frequency_eV": 1.69, "highest_plasma_frequency_eV": 6.56, "resistivity_times_mean_free_path_along_best_axis_1e-16_ohm_m2": 6.72, "resistivity_times_mean_free_path_along_worst_axis_1e-16_ohm_m2": 75.5}, "ground_state": {"method": "r²SCAN", "program": "dft", "energy_above_hull_meV_per_atom": 53, "magnetic_order": "none"}, "notes_on_the_results": {"notes": ["The plasma frequency is 1.69 eV in the ab plane and 6.56 along c, with a root mean square of 4.03. On their own k-mesh, these sums have 0.33 states per eV and atom at the Fermi level.", "The resistivity times λ is 75.5 × 10⁻¹⁶ Ω m² in the ab plane and 6.72 along c, with a harmonic mean of 17.1.", "Its free electrons move almost only along one direction. Such a metal often opens a gap by a Peierls distortion, which needs a larger cell or less symmetry than the relaxation allows."]}, "run_times": {"this_property": ["r²SCAN single point with band energies, 2 runs (9 atoms, 396 k-points): 19 s (bands at 56 k-points) and 22 s (bands at 140 k-points) on 4 vCPUs (AMD EPYC).", "r²SCAN single point with band energies (9 atoms, 396 k-points, bands at 320 k-points): 18 s on 16 vCPUs (AMD EPYC).", "BoltzTraP2, band interpolation and Boltzmann transport, 2 runs (9 atoms, 4 bands): 3 s (140 irreducible k-points) and 4 s (56 irreducible k-points) on 4 vCPUs (AMD EPYC).", "Together these used 8.0 vCPU-minutes."]}}